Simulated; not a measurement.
{"formula": "VWCr", "space_group": "Cmcm", "property": "optical response and colour of a metal", "method": {"name": "r²SCAN", "program": "dft", "known_error": "In our tests on 21 metals, its reflectance near 633 nm missed the measured one by 4 percentage points in the median, but by 19 to 28 in copper, TiN and AuAl₂, and in an earlier test by 38 in VN."}, "notes": ["The spectrum is that of independent particles, without local fields or spin–orbit coupling. The free electrons' damping isn't calculated, but taken as 0.1 eV. The transitions between bands are smeared by 0.1 eV, and their lifetimes, which would smooth peaks and dips, are left out.", "A reflectance is a flat surface's at normal incidence, and the colour is that of its mirror reflection in daylight. They and ε are means over polarisations. The film is free-standing and has that mean ε, and the sunlight is AM1.5G. The sphere is far smaller than the wavelength, and a value for a range is a mean over photon energy.", "The lowest plasmon is taken as the first energy at which ε₁ rises through zero with an ε₂ under 2, or under 5 if that zero is sharp. The strongest peak of energy loss can lie far higher. Over 8 eV ε₁ often grazes zero, so the plasmon can be many eV wide, and another zero could have counted. Its energy hasn't been tested against measurement.", "The remaining notes are on the crystal's structure and ground state.", "r²SCAN puts the magnetic metals Cr, Fe and Co too low in energy beside many of their compounds, so one that has been made can seem unstable, most of all where that element is among its competing phases."], "values": {"unscreened_plasma_energy_of_free_electrons_eV": 5.94, "least_unscreened_plasma_energy_over_polarisations_eV": 5.4, "polarisation_of_plasmon_and_onset": "along c", "lowest_plasmon_eV": 11.05, "interband_onset_eV": null, "reflectance_percent": {"450 nm": 59, "550 nm": 58, "633 nm": 57, "650 nm": 57}, "permittivity_at_633_nm": {"ε1": 3.3, "ε2": 28}, "interband_ε2": {"0.5 eV": 73, "0.75 eV": 56, "1 eV": 43, "1.25 eV": 37, "1.5 eV": 31, "2 eV": 27, "3 eV": 22, "5 eV": 18}, "colour_CIELAB": {"L*": 81, "a*": -1, "b*": -1, "C*": 2}, "sunlight_absorbed_by_an_opaque_piece_percent": 36, "daylight_through_a_10_nm_film_percent": 14, "width_of_hyperbolic_range_eV": 0.0, "absorption_of_a_small_sphere_in_water_um2_per_um3": {"400 to 700 nm": 9.6, "700 to 1350 nm": 4.0}, "mean_interband_ε2_from_800_to_2500_nm": 47}, "structure": {"cell": {"a": 4.219, "b": 9.036, "c": 4.249}, "sites": [["V", "4c", 0, 0.0881, 0.25], ["W", "4c", 0, 0.4108, 0.25], ["Cr", "4c", 0, 0.7505, 0.25]], "relaxed_in": "r²SCAN", "starting_structure": "a calculated one from the Alexandria database"}, "ground_state": {"method": "r²SCAN", "program": "dft", "energy_above_hull_meV_per_atom": 74, "magnetic_order": "none"}, "notes_on_the_results": {"notes": ["The free electrons' plasma energy is 5.94 eV (6.2 along a, 5.4 along b and 6.2 along c). The plasmon is given for light polarised along c, where the crystal conducts best. That polarisation's ε₁ first rises through zero at 1.74 eV, but with an ε₂ of 27 that is too damped to count as a plasmon. The lowest zero that is sharp, or has little loss, is the plasmon at 11.05 eV.", "For light polarised along c, the ε₂ of the transitions between bands is already over 1 at 0.3 eV, the lowest energy that is looked at, so no onset is given. A clear window, in which it stays under 1 just above the plasmon, is looked for only where the plasmon lies under 5 eV.", "At 633 nm, depending on the polarisation, it reflects 57% along a, 58% along b and 56% along c, a contrast of 3 points by the unrounded values.", "The absorption of a small sphere of it in water has no strong, clear peak between 0.5 and 5 eV, but rises to 24 μm² per μm³ by 5 eV. The sphere's plasmon needs ε₁ near −3.5 and a small ε₂.", "From 2.41 eV to 2.71 eV, ε₁ is negative for one polarisation and positive for another, and that is the widest of several such stretches. But to count as hyperbolic it has to be larger in size than ε₂ in both, and no such range is 0.05 eV wide. Within that stretch it comes nearest at 2.46 eV, where ε is −1.4 + 31i along a, 1.3 + 28i along b and 0.41 + 31i along c."]}, "run_times": {"this_property": ["r²SCAN single point with independent-particle optics (6 atoms, 768 k-points, 384-point k-mesh for the optics, 98 bands, k·p interpolation between the k-points): 1.8 min on 4 vCPUs (Intel Xeon)."]}}